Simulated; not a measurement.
{"formula": "Zr3Rh2PdZnAl2", "space_group": "Amm2", "property": "orbital make-up of the electronic states", "method": {"name": "r²SCAN, with Löwdin's projections of the states", "program": "our DFT code", "known_error": "In our tests on 61 crystals, our DFT code and VASP agreed within 0.05 eV on a centre and 1 point on a share nine times in ten, but another choice of orbitals often changes a share by 10 to 60% of itself, and typically moves a centre by 0.1 eV, or by 0.3 for an early metal's d and 0.7 for a metal's p."}, "notes": ["Our DFT code projects the states on free atoms' orbitals, made orthogonal by Löwdin's method, and our own script averages over energy, so counts and shares are approximate.", "A shell's centre is the mean energy of the middle 80% of its filled states, over all its element's atoms, and its marks are the means around their 10% and 90% points. Its count includes its share of the bonds, so a formally empty shell has one too.", "In our tests against measurement (in arXiv:1505.05245 and arXiv:2007.11150), r²SCAN put the d states of Zn and Cd 1.6 to 3.2 eV too high.", "Energies are from the Fermi level, and states are counted down to −12 eV, or −17 for Zr 4d, Zn 3d and Al 3p. A shell may have gaps between its marks, so its centre is a mean and needn't be a level. Weight in a distant band can pull a mark far out, and the centre too.", "Densities of states are of both spins, and are converged to about 5%, except beside narrow peaks and in dips. Those at the Fermi level are averaged over about 0.1 eV, so beside a steep edge they take in its tail.", "The rest of the states lies in shells that aren't named, such as most elements' outer s, or in no orbital, as between the atoms. Most metals' empty p shells aren't projected on, so their neighbours' counts and shares take in part of that weight."], "structure": {"cell": {"a": 3.43, "b": 12.399, "c": 7.259}, "sites": [["Zr", "2a", 0, 0, 0], ["Zr", "4d", 0, 0.2015, 0.3811], ["Rh", "4e", 0.5, 0.1705, 0.0828], ["Pd", "2a", 0, 0, 0.5871], ["Zn", "2b", 0.5, 0, 0.3179], ["Al", "4e", 0.5, 0.1283, 0.7195]], "relaxed_in": "r²SCAN", "starting_structure": "a calculated one from the Open Quantum Materials Database"}, "values": {"filled_shells": {"Zr 4d": {"electrons_per_atom": 3.0, "centre_eV": -2.35, "lower_mark_eV": -5.0, "upper_mark_eV": -0.3}, "Rh 4d": {"electrons_per_atom": 8.3, "centre_eV": -3.01, "lower_mark_eV": -4.2, "upper_mark_eV": -1.5}, "Pd 4d": {"electrons_per_atom": 9.3, "centre_eV": -3.98, "lower_mark_eV": -5.4, "upper_mark_eV": -2.6}, "Zn 3d": {"electrons_per_atom": 9.9, "centre_eV": -7.2, "lower_mark_eV": -7.3, "upper_mark_eV": -6.9}, "Al 3p": {"electrons_per_atom": 2.3, "centre_eV": -2.87, "lower_mark_eV": -5.8, "upper_mark_eV": -0.4}}, "states_at_the_fermi_level_per_eV_per_atom": 0.51, "mean_states_per_eV_per_atom_in_ranges_from_the_fermi_level": {"−1.5 to 0 eV": 0.61, "−0.3 to 0 eV": 0.71, "0 to 0.3 eV": 0.5, "0 to 1.5 eV": 0.52}, "shares_at_the_fermi_level_percent": {"Zr 4d": 44, "Al 3p": 21, "Rh 4d": 14, "Pd 4d": 4, "the rest": 18}, "states_at_the_fermi_level_per_eV_per_atom_of_its_element": {"Zr 4d": 0.67, "Rh 4d": 0.31, "Pd 4d": 0.17, "Zn 3d": 0.008, "Al 3p": 0.48}}, "ground_state": {"method": "r²SCAN", "program": "our DFT code", "energy_above_hull_meV_per_atom": 1, "magnetic_order": "none"}, "notes_on_the_results": {"notes": ["Within 1.5 eV of the Fermi level the density of states, per eV and atom and averaged over about 0.1 eV, is highest (0.89) at the upper end of that range. Within 1.5 eV of the Fermi level it is lowest (0.27) at +0.60 eV."]}, "run_times": {"this_property": ["Our DFT code, r²SCAN single point with density of states (9 atoms, 360 k-points, 2,299-point k-mesh for the density of states): 42 s on 16 vCPUs (AMD EPYC)."]}}